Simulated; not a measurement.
{"formula": "K2TlYF6", "space_group": "R3", "property": "Bader charges", "method": {"name": "r²SCAN, with Bader's analysis of the density", "program": "our DFT code", "known_error": "In our tests on over 100 crystals, our DFT code's and VASP's mean charges of an element differed by 0.01 e in the median, and by about 0.3 e at most, in perchlorates, where our DFT code's match a calculation with all the electrons."}, "notes": ["A Bader charge is not an oxidation state: in a salt it's usually smaller, and in an alloy it also counts how the atoms share the space.", "Our own script averages the atoms' charges, and gives any maximum of the density on a bond between two like atoms of a non-metal or metalloid to those atoms.", "The values leave out spin–orbit coupling.", "The remaining notes are on the crystal's structure and ground state.", "The gap of a halide in r²SCAN is typically 25 to 35% too narrow, by our tests.", "With spin–orbit coupling a gap in r²SCAN is usually too narrow, so it needn't be nearer the real one than the gap without."], "structure": {"cell": {"a": 6.495, "c": 16.553}, "sites": [["K", "3a", 0, 0, 0], ["K", "3a", 0, 0, 0.4904], ["Tl", "3a", 0, 0, 0.2201], ["Y", "3a", 0, 0, 0.707], ["F", "9b", 0.0237, 0.3968, 0.4375], ["F", "9b", 0.0794, 0.6764, 0.2888]], "relaxed_in": "r²SCAN", "starting_structure": "a calculated one from the Alexandria database"}, "values": {"mean_charges_e": {"K": 0.9, "Tl": 0.88, "Y": 2.36, "F": -0.84}, "mean_basin_volumes_Å3": {"K": 20.5, "Tl": 31.6, "Y": 12.6, "F": 18.7}}, "ground_state": {"method": "r²SCAN", "program": "our DFT code", "energy_above_hull_meV_per_atom": 62, "magnetic_order": "none"}, "notes_on_the_results": {"notes": ["The basins leave out 2% of the cell, where the density is under 0.001 electrons per bohr³."]}, "run_times": {"this_property": ["Our DFT code, r²SCAN single point with Bader charges (10 atoms, 6×6×6 k-mesh): 22 s on 4 vCPUs (Intel Xeon)."]}}